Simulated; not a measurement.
{"series": "on α-cristobalite SiO₂(101) with 4.9 single silanols per nm²: first Sb(NMe₂)₃ binds at O–H and loses NMe₂ as HNMe₂; and in this step HY replaces the grafted group's NMe₂ with Y, releasing HNMe₂", "what_changes": "the molecule HY", "about": "These values are gathered from the members' own records, and the series may have further members that aren't given here. A pair of members is compared in the methods that have both. The methods disagree on it if two put it in opposite orders, each by more than any stated margin, and it's otherwise too close to tell if one is within that margin. Signs are counted likewise. A percentage is null where the mean size is within the margin. Agreement between methods doesn't show that they're right.", "quantities": [{"quantity": "the adsorption energy, in eV", "methods_and_checks": [{"for": ["H₂O"], "about": "Plane-wave PAW DFT on slabs in the DFT code, with no zero-point terms. A learned potential proposed the structures, r²SCAN+rVV10 converged them, and any other method is a single point on those. This sort of step missed our check against measurements. Against 4 measured apparent activation energies, of silanes with silica's OH and of water with Al–CH₃, with zero-point terms added, r²SCAN+rVV10 was off by 0.27 eV on average (31% of their mean size), and too low in 2. On the same structures the error was 0.26 eV (30%) in HSE06-D3(BJ), 0.28 eV (33%) in rev-vdW-DF2, 0.48 eV (56%) in RPBE. Of 5 differences over 0.3 eV between those cases, r²SCAN+rVV10 had the right sign in 3, and was off by 0.45 eV (55%) on average. One reference was measured in supercritical CO₂, and one is our slope through two measured rates. No barrier of a metal precursor, or on a nitride, was checked. As a rough test of energies, one molecule's ligand exchanges in r²SCAN+rVV10 released this share of a whole cycle's measured heat, which includes the film's condensation: 72% for Al₂O₃. RPBE has no dispersion term, so can put a state that dispersion binds, as it does a large adsorbed molecule, far too high. The methods' agreement is therefore also counted without it."}, {"for": ["H₂S"], "about": "Plane-wave PAW DFT on slabs in the DFT code, with no zero-point terms. A learned potential proposed the structures, r²SCAN+rVV10 converged them, and any other method is a single point on those. This sort of step missed our check against measurements. Against 4 measured apparent activation energies, of silanes with silica's OH and of water with Al–CH₃, with zero-point terms added, r²SCAN+rVV10 was off by 0.27 eV on average (31% of their mean size), and too low in 2. On the same structures the error was 0.26 eV (30%) in HSE06-D3(BJ), 0.28 eV (33%) in rev-vdW-DF2, 0.48 eV (56%) in RPBE. Of 5 differences over 0.3 eV between those cases, r²SCAN+rVV10 had the right sign in 3, and was off by 0.45 eV (55%) on average. One reference was measured in supercritical CO₂, and one is our slope through two measured rates. No barrier of a metal precursor, or on a nitride, was checked. As a rough test of energies, one molecule's ligand exchanges in r²SCAN+rVV10 released this share of a whole cycle's measured heat, which includes the film's condensation: 72% for Al₂O₃. RPBE has no dispersion term, so can put a state that dispersion binds, as it does a large adsorbed molecule, far too high. The methods' agreement is therefore also counted without it. A value “on a cluster” is a hybrid's on the slab, corrected to the named method on a cluster that is cut from it, and so isn't independent of that hybrid's."}], "members": [{"member": "H₂O", "note": "Its own record lists a doubt. Its path starts with one bond already parted, for which no saddle was located.", "r²SCAN+rVV10": -0.71, "HSE06-D3(BJ)": -0.67, "rev-vdW-DF2": -0.63, "RPBE": -0.27, "ωB97M-V": -0.64}, {"member": "H₂S", "r²SCAN+rVV10": -0.45, "CCSD(T) on a cluster": -0.39, "HSE06-D3(BJ)": -0.49, "rev-vdW-DF2": -0.43, "RPBE": -0.08, "ωB97M-V": -0.39}], "agreement": {"margin": 0.03, "all methods but RPBE and CCSD(T) on a cluster": {"on_each_member's_sign": {"agree": 2, "disagree": 0}, "on_each_pair's_order": {"agree": 1, "disagree": 0}}, "all methods": {"on_each_member's_sign": {"agree": 2, "disagree": 0}, "on_each_pair's_order": {"agree": 1, "disagree": 0}}, "HSE06-D3(BJ) against r²SCAN+rVV10": {"on_each_member's_sign": {"agree": 2, "disagree": 0}, "on_each_pair's_order": {"agree": 1, "disagree": 0}, "mean_difference": 0.0, "mean_absolute_difference_as_percent_of_the_mean_size": 6.9, "mean_absolute_difference_in_changes_between_members_as_percent_of_their_mean_size": 30.8}, "rev-vdW-DF2 against r²SCAN+rVV10": {"on_each_member's_sign": {"agree": 2, "disagree": 0}, "on_each_pair's_order": {"agree": 1, "disagree": 0}, "mean_difference": 0.05, "mean_absolute_difference_as_percent_of_the_mean_size": 8.6, "mean_absolute_difference_in_changes_between_members_as_percent_of_their_mean_size": 23.1}, "ωB97M-V against r²SCAN+rVV10": {"on_each_member's_sign": {"agree": 2, "disagree": 0}, "on_each_pair's_order": {"agree": 1, "disagree": 0}, "mean_difference": 0.065, "mean_absolute_difference_as_percent_of_the_mean_size": 11.2, "mean_absolute_difference_in_changes_between_members_as_percent_of_their_mean_size": 3.8}, "RPBE against r²SCAN+rVV10": {"on_each_member's_sign": {"agree": 2, "disagree": 0}, "on_each_pair's_order": {"agree": 1, "disagree": 0}, "mean_difference": 0.405, "mean_absolute_difference_as_percent_of_the_mean_size": 69.8, "mean_absolute_difference_in_changes_between_members_as_percent_of_their_mean_size": 26.9}}}, {"quantity": "the reaction energy, in eV", "methods_and_checks": [{"for": ["H₂O"], "about": "Plane-wave PAW DFT on slabs in the DFT code, with no zero-point terms. A learned potential proposed the structures, r²SCAN+rVV10 converged them, and any other method is a single point on those. This sort of step missed our check against measurements. Against 4 measured apparent activation energies, of silanes with silica's OH and of water with Al–CH₃, with zero-point terms added, r²SCAN+rVV10 was off by 0.27 eV on average (31% of their mean size), and too low in 2. On the same structures the error was 0.26 eV (30%) in HSE06-D3(BJ), 0.28 eV (33%) in rev-vdW-DF2, 0.48 eV (56%) in RPBE. Of 5 differences over 0.3 eV between those cases, r²SCAN+rVV10 had the right sign in 3, and was off by 0.45 eV (55%) on average. One reference was measured in supercritical CO₂, and one is our slope through two measured rates. No barrier of a metal precursor, or on a nitride, was checked. As a rough test of energies, one molecule's ligand exchanges in r²SCAN+rVV10 released this share of a whole cycle's measured heat, which includes the film's condensation: 72% for Al₂O₃. RPBE has no dispersion term, so can put a state that dispersion binds, as it does a large adsorbed molecule, far too high. The methods' agreement is therefore also counted without it."}, {"for": ["H₂S"], "about": "Plane-wave PAW DFT on slabs in the DFT code, with no zero-point terms. A learned potential proposed the structures, r²SCAN+rVV10 converged them, and any other method is a single point on those. This sort of step missed our check against measurements. Against 4 measured apparent activation energies, of silanes with silica's OH and of water with Al–CH₃, with zero-point terms added, r²SCAN+rVV10 was off by 0.27 eV on average (31% of their mean size), and too low in 2. On the same structures the error was 0.26 eV (30%) in HSE06-D3(BJ), 0.28 eV (33%) in rev-vdW-DF2, 0.48 eV (56%) in RPBE. Of 5 differences over 0.3 eV between those cases, r²SCAN+rVV10 had the right sign in 3, and was off by 0.45 eV (55%) on average. One reference was measured in supercritical CO₂, and one is our slope through two measured rates. No barrier of a metal precursor, or on a nitride, was checked. As a rough test of energies, one molecule's ligand exchanges in r²SCAN+rVV10 released this share of a whole cycle's measured heat, which includes the film's condensation: 72% for Al₂O₃. RPBE has no dispersion term, so can put a state that dispersion binds, as it does a large adsorbed molecule, far too high. The methods' agreement is therefore also counted without it. A value “on a cluster” is a hybrid's on the slab, corrected to the named method on a cluster that is cut from it, and so isn't independent of that hybrid's."}], "members": [{"member": "H₂O", "note": "Its own record lists a doubt.", "r²SCAN+rVV10": -0.3, "HSE06-D3(BJ)": -0.26, "rev-vdW-DF2": -0.26, "RPBE": -0.67, "ωB97M-V": -0.25}, {"member": "H₂S", "r²SCAN+rVV10": -0.4, "CCSD(T) on a cluster": -0.35, "HSE06-D3(BJ)": -0.49, "rev-vdW-DF2": -0.41, "RPBE": -0.86, "ωB97M-V": -0.38}], "agreement": {"margin": 0.03, "all methods but RPBE and CCSD(T) on a cluster": {"on_each_member's_sign": {"agree": 2, "disagree": 0}, "on_each_pair's_order": {"agree": 1, "disagree": 0}}, "all methods": {"on_each_member's_sign": {"agree": 2, "disagree": 0}, "on_each_pair's_order": {"agree": 1, "disagree": 0}}, "HSE06-D3(BJ) against r²SCAN+rVV10": {"on_each_member's_sign": {"agree": 2, "disagree": 0}, "on_each_pair's_order": {"agree": 1, "disagree": 0}, "mean_difference": -0.025, "mean_absolute_difference_as_percent_of_the_mean_size": 18.6, "mean_absolute_difference_in_changes_between_members_as_percent_of_their_mean_size": 130.0}, "rev-vdW-DF2 against r²SCAN+rVV10": {"on_each_member's_sign": {"agree": 2, "disagree": 0}, "on_each_pair's_order": {"agree": 1, "disagree": 0}, "mean_difference": 0.015, "mean_absolute_difference_as_percent_of_the_mean_size": 7.1, "mean_absolute_difference_in_changes_between_members_as_percent_of_their_mean_size": 50.0}, "ωB97M-V against r²SCAN+rVV10": {"on_each_member's_sign": {"agree": 2, "disagree": 0}, "on_each_pair's_order": {"agree": 1, "disagree": 0}, "mean_difference": 0.035, "mean_absolute_difference_as_percent_of_the_mean_size": 10.0, "mean_absolute_difference_in_changes_between_members_as_percent_of_their_mean_size": 30.0}, "RPBE against r²SCAN+rVV10": {"on_each_member's_sign": {"agree": 2, "disagree": 0}, "on_each_pair's_order": {"agree": 1, "disagree": 0}, "mean_difference": -0.415, "mean_absolute_difference_as_percent_of_the_mean_size": 118.6, "mean_absolute_difference_in_changes_between_members_as_percent_of_their_mean_size": 90.0}}}]}